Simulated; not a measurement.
{"formula": "Si2SeS3", "space_group": "Cm", "property": "self-trapping of a carrier as a small polaron", "of": {"carrier": "hole"}, "method": {"name": "r²SCAN+rVV10 supercell at one k-point, searched from several distortions in PBEsol, with the carrier's self-interaction avoided by taking its energy from an orbital of the distorted, neutral cell and its forces from a run with a twentieth of it, and corrected for the cell's size", "program": "VASP 6.6.1, with our DFT code for the permittivities, and pydefect 0.10.1 for the correction", "known_error": "In 34 cases in oxides and halides, of which only three were free holes, it agreed with measurement on whether a carrier traps itself."}, "notes": ["A starting distortion around a single atom was calculated for S and Se, and for no other element.", "Only a few of the crystal's bonds and sites were distorted, so a trap elsewhere isn't ruled out.", "The remaining notes are on the crystal's structure and ground state.", "The gap in r²SCAN+rVV10 is typically 20 to 30% too narrow, by our tests."], "caution": "Some of these results are doubtful; see the notes after them.", "structure": {"cell": {"a": 11.173, "b": 5.597, "c": 5.618, "beta": 119.97}, "sites": [["Si", "4b", 0, 0.2472, 0], ["Se", "2a", 0.3722, 0, 0.6461], ["S", "2a", 0.1181, 0, 0.9115], ["S", "2a", 0.6164, 0, 0.3186], ["S", "2a", 0.8865, 0, 0.1012]], "relaxed_in": "r²SCAN+rVV10", "starting_structure": "a calculated one from the Open Quantum Materials Database"}, "values": {"trapping_energy_eV": 0.0}, "ground_state": {"method": "r²SCAN+rVV10", "program": "our DFT code", "energy_above_hull_meV_per_atom": 13, "magnetic_order": "none"}, "notes_on_the_results": {"notes": ["The supercell has 48 atoms, and its images lie 11.2 Å apart. In that cell, at one mean-value k-point, away from Γ, VASP relaxed six starting distortions with PBEsol, and then with r²SCAN+rVV10 the lowest that stayed localised and the likeliest that didn't. In r²SCAN+rVV10, at that k-point, the undistorted cell's highest filled orbital is 63% on S and 37% on Se, counting only what lies within spheres about the atoms.", "No self-trapped hole was found. Held on a single Se (one with 2 Si neighbours), it costs 0.10 eV more than a free hole at the valence-band top, and is on the verge of spreading out. So the trapping energy is given as 0, though that cost is within this method's error. A large polaron, wider than the cell, isn't ruled out."]}, "run_times": {"this_property": ["Our DFT code, r²SCAN single point, 2 runs (6 atoms): 8 s (4×4×4 k-mesh) and 14 s (245 k-points) on 4 vCPUs (AMD EPYC).", "Our DFT code, r²SCAN single point with band energies, 3 runs (6 atoms, 4×4×4 k-mesh): from 8 s (bands at 10 k-points) to 18 s (bands at 132 k-points) on 4 vCPUs (AMD EPYC), summing to 36 s.", "Our DFT code, r²SCAN DFPT Γ-point phonons, permittivity and Born charges with their ground state (6 atoms, 4×4×4 k-mesh, further k-points of its own for the field's response): 16 s on 16 vCPUs (AMD EPYC).", "pydefect, finite-size charge corrections, 8 runs: 2 s each on 4 vCPUs (Intel Xeon), summing to 16 s."]}}